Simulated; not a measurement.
{"formula": "C10H20CdN10O10", "space_group": "P-1", "property": "relaxed structure and formation energy", "method": {"name": "r²SCAN+rVV10", "program": "dft", "known_error": "On molecular and organic crystals with hydrogen in our tests, none with a Hubbard U, it put 14 formation energies 0.1 eV per atom below their measured enthalpies, and made volumes 5% too small, on average. Its competing phases and elements may have used any of our builds. Put on one zero, their energies agreed within 0.13 meV per atom in nine of ten, but about one magnetic run in fifty ended in another state."}, "notes": ["The hull is built from a list of measured and predicted phases of these elements, in the same method. Most of those were relaxed by a learned potential and then loosely by DFT, which in a few left the potential's cell as it was.", "The formation energy leaves out zero-point energy, which matters with so much hydrogen, and in our tests those of compounds rich in N–H bonds lay 0.06 to 0.19 eV per atom below their measured enthalpies.", "The cohesive energy is relative to free atoms, and not to free molecules.", "An organic compound can lie far above the hull and still keep, since its bonds change only over high barriers.", "The groups are judged by their atoms' distances, and leave out bonds to metals.", "A label such as C1 counts that element's sites, in the structure's order.", "The formation energy is relative to hcp Cd, graphite, O₂ molecules, N₂ molecules and H₂ molecules.", "Our list of phases has no other structure of this formula, so none was compared.", "In a crystal of molecules, the gap in r²SCAN+rVV10 was typically 35 to 45% narrower than by G₀W₀ in our tests."], "values": {"formation_energy_eV_per_atom": -0.545, "energy_above_hull_meV_per_atom": 149, "cohesive_energy_eV_per_atom": 4.5, "band_gap_eV": 3.57, "gap_is_direct": false, "least_direct_gap_eV": 3.62, "density_g_per_cm3": 1.97, "volume_Å3_per_atom": 9.12, "magnetic_order": "none", "covalent_groups_of_non_metals_per_formula_unit": {"C5H4N5O2": 2, "H2O": 6}, "dimensions_of_bonding": 0, "is_polar": false, "nearest_neighbours_Å": {"O–H": 0.97, "N–H": 1.03, "C–H": 1.08, "C–O": 1.24, "N–N": 1.31, "C–N": 1.34, "Cd–O": 2.24}, "neighbours": {"Cd": "6 O (2 at 2.24, 2 at 2.28 and 2 at 2.31 Å) [CdO₆ octahedron, angles 86 to 94°]", "C1": "1 N at 1.35 Å and 2 C at 1.39 and 1.42 Å", "C2": "2 N at 1.34 and 1.37 Å and 1 C at 1.39 Å", "C3": "1 O at 1.24 Å, 1 N at 1.38 Å and 1 C at 1.42 Å", "C4": "3 H (1 at 1.08 and 2 at 1.09 Å) and 1 N at 1.46 Å", "C5": "1 O at 1.24 Å and 2 N at 1.37 and 1.38 Å", "O1, O2 and O4": "2 H at 0.97 to 0.99 Å (108 to 109° apart) and 1 Cd at 2.24 to 2.31 Å", "O3 and O5": "1 C at 1.24 Å", "N1": "2 N at 1.31 and 1.36 Å (112° apart)", "N2 and N3": "1 N at 1.31 to 1.36 Å and 1 C at 1.34 to 1.35 Å (N–N–C 105 to 107°)", "N4": "3 C (2 at 1.37 and 1 at 1.46 Å)", "N5": "1 H at 1.03 Å and 2 C at 1.38 Å (C–N–C 128°)", "H1 and H4": "1 O at 0.98 Å, facing 1 N at 1.84 to 1.85 Å (O–H···N 165 to 171°)", "H2": "1 O at 0.99 Å, facing 1 N at 1.73 Å (O–H···N 171°)", "H3 and H8": "1 O at 0.97 Å, facing 1 O at 1.79 to 1.81 Å (O–H···O 167 to 169°)", "H5, H6 and H10": "1 C at 1.08 to 1.09 Å", "H7": "1 O at 0.98 Å, facing 1 O at 1.72 Å (O–H···O 170°)", "H9": "1 N at 1.03 Å, facing 1 O at 1.85 Å (N–H···O 167°)"}, "lowest_mixture_of_other_formulas": [{"formula": "NH4CH2O2N", "space_group": "Ibam", "share_of_atoms": 0.674, "formation_energy_eV_per_atom": -0.731, "structure_is_from": "the Materials Project"}, {"formula": "C", "share_of_atoms": 0.11}, {"formula": "CdCO3", "space_group": "R-3c", "share_of_atoms": 0.098, "formation_energy_eV_per_atom": -1.547, "structure_is_from": "the Materials Project"}, {"formula": "N2", "space_group": "P4_2/mnm", "share_of_atoms": 0.069, "formation_energy_eV_per_atom": -0.047, "structure_is_from": "the Materials Project"}, {"formula": "NH4HCO3", "space_group": "Pccn", "share_of_atoms": 0.049, "formation_energy_eV_per_atom": -0.965, "structure_is_from": "the Materials Project"}], "energy_above_that_mixture_meV_per_atom": 149}, "structure": {"cell": {"a": 6.579, "b": 8.61, "c": 8.963, "alpha": 87.28, "beta": 66.52, "gamma": 88.93}, "sites": [["Cd", "1a", 0, 0, 0], ["C", "2i", 0.2324, 0.6383, 0.4889], ["C", "2i", 0.2448, 0.4798, 0.5208], ["C", "2i", 0.3172, 0.7032, 0.3265], ["C", "2i", 0.3406, 0.2097, 0.4357], ["C", "2i", 0.4101, 0.4318, 0.2415], ["O", "2i", 0.0351, 0.9994, 0.7367], ["O", "2i", 0.1028, 0.2582, 0.957], ["O", "2i", 0.3209, 0.8422, 0.2836], ["O", "2i", 0.3627, 0.949, 0.918], ["O", "2i", 0.4835, 0.3442, 0.1265], ["N", "2i", 0.0889, 0.5915, 0.7471], ["N", "2i", 0.1329, 0.7041, 0.6347], ["N", "2i", 0.1555, 0.4512, 0.6818], ["N", "2i", 0.3357, 0.3765, 0.3999], ["N", "2i", 0.4011, 0.5899, 0.2132], ["H", "2i", 0.0375, 0.3273, 0.0485], ["H", "2i", 0.0636, 0.894, 0.692], ["H", "2i", 0.0932, 0.9557, 0.2778], ["H", "2i", 0.1139, 0.3169, 0.8573], ["H", "2i", 0.2273, 0.1496, 0.3964], ["H", "2i", 0.2872, 0.1903, 0.5663], ["H", "2i", 0.4323, 0.8471, 0.8913], ["H", "2i", 0.4729, 0.0291, 0.8625], ["H", "2i", 0.459, 0.6239, 0.092], ["H", "2i", 0.5077, 0.165, 0.3732]], "relaxed_in": "r²SCAN+rVV10", "before_relaxation": {"source": "a measured one from the Crystallography Open Database", "space_group": "P-1", "cell": {"a": 6.811, "b": 8.732, "c": 8.923, "alpha": 86.41, "beta": 67.81, "gamma": 87.31}, "sites": [["Cd", "1a", 0, 0, 0], ["C", "2i", 0.236, 0.636, 0.4831], ["C", "2i", 0.2441, 0.481, 0.5194], ["C", "2i", 0.3199, 0.6968, 0.32], ["C", "2i", 0.3318, 0.2099, 0.4458], ["C", "2i", 0.4034, 0.4252, 0.2435], ["O", "2i", 0.0169, 0.9935, 0.743], ["O", "2i", 0.0542, 0.2559, 0.96], ["O", "2i", 0.3286, 0.8324, 0.2721], ["O", "2i", 0.3543, 0.9593, 0.9078], ["O", "2i", 0.4745, 0.3374, 0.1314], ["N", "2i", 0.0961, 0.5954, 0.7412], ["N", "2i", 0.1416, 0.7053, 0.6255], ["N", "2i", 0.1582, 0.4546, 0.6794], ["N", "2i", 0.3296, 0.3743, 0.4017], ["N", "2i", 0.3983, 0.5817, 0.2113], ["H", "2i", 0.022, 0.321, 0.027], ["H", "2i", 0.046, 0.9125, 0.699], ["H", "2i", 0.081, 0.967, 0.277], ["H", "2i", 0.092, 0.309, 0.877], ["H", "2i", 0.25, 0.1567, 0.3994], ["H", "2i", 0.2718, 0.1947, 0.5617], ["H", "2i", 0.396, 0.8707, 0.895], ["H", "2i", 0.443, 0.025, 0.876], ["H", "2i", 0.4505, 0.6116, 0.1107], ["H", "2i", 0.4754, 0.1707, 0.4056]]}}, "measured": ["Measured at an unlisted temperature: a = 6.811 Å, b = 8.732 Å, c = 8.923 Å, α = 86.41°, β = 67.81° and γ = 87.31° (Inorganica Chimica Acta, 2009; COD 1500026). The relaxed volume is 5.1% smaller. In the measured cell, the relaxed fractional coordinates put the farthest atom 0.32 Å from its measured place."], "notes_on_the_results": {"notes": ["DFT reaches this structure both by itself and after a learned potential has taken the relaxation's first steps. No distortion of lower symmetry was looked for, except any that an order of spins or orbitals brings, so the crystal may be unstable against one.", "Its volume ends 5% smaller than in the measured structure from which it began. The calculation leaves out thermal and zero-point expansion.", "The strongest bonds, judged by their lengths, form separate CdO₆H₁₂ and C₅H₄O₂N₅ groups, and the shortest contact between those is O–H at 1.72 Å. Between atoms other than H it is O–O at 2.69 Å.", "No moments survive from a start with parallel spins.", "The band gap is indirect, from the zone-boundary point k = (0.5, 0.5, 0.5) to Γ. The least direct gap lies at a point near k = (0.19, 0.11, 0.12). Here k is in the reciprocal axes of the conventional cell."]}, "run_times": {"relaxation_and_ground_state": ["The learned potential PET-MAD, first guess at the structure, which DFT may not use (51 atoms): 37 s on 4 vCPUs (AMD EPYC).", "r²SCAN+rVV10 single point, 2 runs (51 atoms, 24 k-points, spin-polarised): 11 to 17 s each on 16 vCPUs (AMD EPYC).", "r²SCAN+rVV10 relaxation, 4 runs (51 atoms): from 21 s (12 k-points, 11 steps) to 34 s (24 k-points, 14 steps) on 16 vCPUs (AMD EPYC), summing to 1.8 min.", "r²SCAN+rVV10 single point with band energies, 2 runs (51 atoms, 24 k-points): 16 s (bands at 45 k-points) and 25 s (bands at 116 k-points) on 16 vCPUs (AMD EPYC).", "Together these used 49 vCPU-minutes."]}}